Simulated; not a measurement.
{"formula": "HoPtIn", "space_group": "P-62m", "property": "electric field gradients and quadrupole couplings", "method": {"name": "r²SCAN", "program": "our DFT code", "known_error": "These runs use's own PAW data, which differ from the ground state's."}, "notes": ["The gradients are for atoms at rest. Vzz is the tensor's principal value of largest size. A coupling is the size of eQVzz/h, for the isotope's tabulated quadrupole moment Q (Stone, IAEA, INDC(NDS)-0833, 2021). A site's number counts its element's sites in the structure's order.", "Spin–orbit coupling is left out, which can move the gradients at and beside Pt and In. In our tests it moved some heavy elements' by next to nothing, and Bi's in Bi₂Se₃ by over half.", "In our tests on five metals of lanthanides with 4f in the core, each relaxed in both codes, our DFT code's and VASP's gradients at atoms other than the lanthanide and Pt differed by up to a quarter, and small ones and their asymmetries by more.", "Any hyperfine field from the 4f moments of Ho is left out.", "The remaining notes are on the crystal's structure and ground state.", "Ho is calculated as trivalent, with its 4f electrons held in the core, so their moment and levels are left out. Its PAW file is pslibrary's, regenerated with an added f projector that was set by agreement with VASP.", "The ground state's values with spin–orbit coupling are our DFT code's without it, plus the changes that VASP finds in r²SCAN, since our DFT code can't add it with our PAW files that hold 4f electrons in the core."], "caution": "Some of these results are doubtful; see the notes after them.", "structure": {"cell": {"a": 7.611, "c": 3.823}, "sites": [["Ho", "3f", 0.4059, 0, 0], ["Pt", "1a", 0, 0, 0], ["Pt", "2d", "1/3", "2/3", 0.5], ["In", "3g", 0.7389, 0, 0.5]], "relaxed_in": "r²SCAN", "starting_structure": "a calculated one from the Materials Project"}, "values": {"sites": {"Ho": {"Vzz_1e21_V_per_m2": null}, "Pt1": {"Vzz_1e21_V_per_m2": 14.2, "asymmetry": 0.0, "Vzz_axis": "along c"}, "Pt2": {"Vzz_1e21_V_per_m2": 37.9, "asymmetry": 0.0, "Vzz_axis": "along c"}, "In": {"Vzz_1e21_V_per_m2": 3.81, "asymmetry": 0.82, "isotope": "115In", "quadrupole_coupling_size_MHz": 71.1, "highest_NQR_line_MHz": 11.2}}}, "ground_state": {"method": "r²SCAN", "program": "our DFT code", "energy_above_hull_meV_per_atom": 0, "magnetic_order_without_4f_moments": "none"}, "notes_on_the_results": {"notes": ["In 10²¹ V/m², Vzz comes out as +6.77 (asymmetry 0.08) at Ho. That isn't given as a value, since the 4f electrons are frozen as a round shell, which leaves out their own gradient.", "At Pt1, a coarser mesh of k-points changes the gradient by 7%.", "By Löwdin's projections in our DFT code, Pt1's d orbitals hold 9.05 electrons, and dxy + dx²−y² − (dxz + dyz)/2 − dz² is +0.02, with z along the axis of Vzz; Pt2's d orbitals hold 9.02 electrons, and dxy + dx²−y² − (dxz + dyz)/2 − dz² is −0.02, with z along the axis of Vzz. These counts move charge from anions to cations, so they compare only between sites with like neighbours, and to about 0.03 electron. A positive imbalance makes Vzz more positive, but uneven p orbitals, which aren't counted, often outweigh it.", "The gradient at Pt1 and Pt2 is what is left of large parts that cancel.", "At In, a coarser mesh of k-points may change the gradient by up to a quarter, or by 0.04 × 10²¹ V/m² where it is small.", "We haven't compared a gradient at Pt1 and Pt2 with measurement, so the known error doesn't cover it.", "Where the asymmetry is near 1, Vzz's sign and axis say little.", "The remaining notes are on the crystal's structure and ground state.", "Learned potentials relaxed some other structures of this formula and put them higher, and DFT didn't calculate them, so one may still be lower."]}, "run_times": {"this_property": ["Our DFT code, r²SCAN single point with electric field gradients (9 atoms, 2,541 k-points): 2.8 min on 4 vCPUs (Intel Xeon).", "Our DFT code, r²SCAN single point with electric field gradients on a coarser k-mesh as a check (9 atoms, 1,377 k-points): 95 s on 4 vCPUs (Intel Xeon).", "Our DFT code, r²SCAN single point (9 atoms, 637 k-points): 40 s on 4 vCPUs (AMD EPYC).", "Together these used 20 vCPU-minutes."]}}